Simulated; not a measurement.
{"formula": "Fe3Ni2Rh2", "space_group": "C2/m", "property": "orbital make-up of the electronic states", "method": {"name": "r²SCAN, with Löwdin's projections of the states", "program": "our DFT code", "known_error": "In our tests on 61 crystals, our DFT code and VASP agreed within 0.05 eV on a centre and 1 point on a share nine times in ten, but another choice of orbitals often changes a share by 10 to 60% of itself, and typically moves a centre by 0.1 eV, or by 0.3 for an early metal's d and 0.7 for a metal's p."}, "notes": ["Our DFT code projects the states on free atoms' orbitals, made orthogonal by Löwdin's method, and our own script averages over energy, so counts and shares are approximate.", "A shell's centre is the mean energy of the middle 80% of its filled states, over all its element's atoms, and its marks are the means around their 10% and 90% points. Its count includes its share of the bonds, so a formally empty shell has one too.", "Energies are from the Fermi level, and states are counted down to −12 eV. A shell may have gaps between its marks, so its centre is a mean and needn't be a level. Weight in a distant band can pull a mark far out, and the centre too.", "Densities of states are of both spins, and are converged to about 5%, except beside narrow peaks and in dips. Those at the Fermi level are averaged over about 0.1 eV, so beside a steep edge they take in its tail.", "The rest of the states lies in shells that aren't named, such as most elements' outer s, or in no orbital, as between the atoms. Most metals' empty p shells aren't projected on, so their neighbours' counts and shares take in part of that weight.", "The remaining notes are on the crystal's structure and ground state.", "r²SCAN puts the magnetic metals Cr, Fe and Co too low in energy beside many of their compounds, so one that has been made can seem unstable, most of all where that element is among its competing phases.", "r²SCAN can give a metal moments that are too large, or that the real one lacks, and can choose the wrong order."], "caution": "The crystal's structure or ground state is in some doubt; see the notes after the results.", "structure": {"cell": {"a": 8.105, "b": 3.659, "c": 5.94, "beta": 100.57}, "sites": [["Fe", "2a", 0, 0, 0], ["Fe", "4i", 0.2934, 0, 0.8458], ["Ni", "4i", 0.1386, 0, 0.4307], ["Rh", "4i", 0.4172, 0, 0.284]], "relaxed_in": "r²SCAN", "starting_structure": "a calculated one from the Alexandria database"}, "values": {"filled_shells": {"Fe 3d": {"electrons_per_atom": 6.6, "centre_eV": -3.08, "lower_mark_eV": -5.1, "upper_mark_eV": -0.8}, "Ni 3d": {"electrons_per_atom": 8.8, "centre_eV": -2.15, "lower_mark_eV": -4.2, "upper_mark_eV": -0.7}, "Rh 4d": {"electrons_per_atom": 8.4, "centre_eV": -2.98, "lower_mark_eV": -5.2, "upper_mark_eV": -0.8}}, "states_at_the_fermi_level_per_eV_per_atom": 0.72, "mean_states_per_eV_per_atom_in_ranges_from_the_fermi_level": {"−1.5 to 0 eV": 1.38, "−0.3 to 0 eV": 0.74, "0 to 0.3 eV": 0.69, "0 to 1.5 eV": 0.76}, "shares_at_the_fermi_level_percent": {"Fe 3d": 34, "Ni 3d": 33, "Rh 4d": 20, "the rest": 12}, "states_at_the_fermi_level_per_eV_per_atom_of_its_element": {"Fe 3d": 0.58, "Ni 3d": 0.84, "Rh 4d": 0.51}}, "ground_state": {"method": "r²SCAN", "program": "our DFT code", "energy_above_hull_meV_per_atom": 124, "magnetic_order": "ferromagnetic"}, "notes_on_the_results": {"notes": ["Within 1.5 eV of the Fermi level the density of states, per eV and atom and averaged over about 0.1 eV, is highest (1.94) at −1.15 eV. Within 1.5 eV of the Fermi level it is lowest (0.68) at +0.15 eV.", "The remaining notes are on the crystal's structure and ground state.", "The ground state leaves out spin–orbit coupling, which is strong on Rh, and can change or remove the moments, and with them the order and any gap."]}, "run_times": {"this_property": ["Our DFT code, r²SCAN single point with density of states (7 atoms, 726 k-points, 4,400-point k-mesh for the density of states, spin-polarised): 92 s on 16 vCPUs (Intel Xeon)."]}}